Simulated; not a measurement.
{"formula": "MnPdO4", "space_group": "C2/m", "property": "one free layer's structure and bands, and the energy to peel it off the crystal", "method": {"name": "r²SCAN+U+rVV10 (U = 1.7 eV on Mn), with HSE06 for the gap that is marked so", "program": "dft", "known_error": "Layers with moments or a Hubbard U are all but untested against measurement, and in our tests of r²SCAN+rVV10 on others its exfoliation energies lay within the wide scatter of measurements for three crystals and 35% under the one measurement for a fourth, the gaps of 11 monolayers were on average a fifth narrower than tunnelling spectra give on a substrate (which itself narrows them), and the ionisation energies of three dichalcogenides were within 0.15 eV of the usual values on a substrate, so that with the narrow gaps their affinities came out 0.4 to 0.6 eV too large, while wide-gap BN's ionisation energy was 1.5 eV too small. Those tests were all without HSE06."}, "notes": ["The gap is called direct or indirect in the zone of the layer's magnetic cell.", "Here k is in the reciprocal vectors of the layer's cell.", "The layer's gap and levels depend on the Hubbard U, and on the program: in our tests on three such layers, two programs' gaps differed by 0.03 to 0.5 eV.", "The layer's values leave out spin–orbit coupling.", "The free layer keeps the order of spins that it has within the crystal, and no other was tried.", "The shortest contact between the crystal's layers is O–O.", "The layer was relaxed with about 14 Å of vacuum between its images, keeping its symmetry, and wasn't tested for distortions or unstable vibrations. Its cell is converged to about 0.3% by its stress, with any steps made between relaxations in fixed cells.", "The space group and the ground state are the bulk crystal's, as are the sizes of the errors in the later notes, though their warnings about the method hold for the layer too.", "The remaining notes are on the crystal's structure and ground state.", "In our tests on oxides, the gap in r²SCAN with a U missed measured ones by 0.5 eV on average, and was about as often too wide as too narrow.", "r²SCAN+U+rVV10 can choose the wrong magnetic order, or give one to a crystal that really has none."], "caution": "Some of these results are doubtful; see the notes after them.", "structure": {"free_layer": {"layer_group_in_its_standard_setting": "p2/m11", "cell": {"a": 2.936, "b": 10.233, "gamma": 90.0}, "columns": ["element", "x", "y", "height_Å", "moment_within_its_sphere_μB"], "atoms": [["Mn", 0.0, 0.0, 0.0, -2.71], ["Mn", 0.0, 0.5, 0.0, 2.71], ["Pd", 0.5, 0.25, 0.0, 0.0], ["Pd", 0.5, 0.75, 0.0, 0.0], ["O", 0.0, 0.1598, -0.983, 0.04], ["O", 0.0, 0.6598, -0.983, -0.04], ["O", 0.5, 0.4225, -0.957, -0.06], ["O", 0.5, 0.9225, -0.957, 0.06], ["O", 0.5, 0.0775, 0.957, 0.06], ["O", 0.5, 0.5775, 0.957, -0.06], ["O", 0.0, 0.3402, 0.983, -0.04], ["O", 0.0, 0.8402, 0.983, 0.04]], "relaxed_in": "r²SCAN+U+rVV10 (U = 1.7 eV on Mn)"}, "bulk_crystal": {"cell": {"a": 10.031, "b": 2.944, "c": 5.13, "beta": 120.54}, "sites": [["Mn", "2a", 0, 0, 0], ["Pd", "2d", 0, 0.5, 0.5], ["O", "4i", 0.1129, 0, 0.7926], ["O", "4i", 0.3896, 0, 0.7354]], "relaxed_in": "r²SCAN+U+rVV10 (U = 1.7 eV on Mn)", "starting_structure": "a calculated one from the Alexandria database"}}, "values": {"exfoliation_energy_meV_per_Å2": 22.9, "exfoliation_energy_meV_per_atom": 58, "exfoliation_energy_from_a_better_stacking_meV_per_Å2": 23.4, "layer_band_gap_eV": 1.97, "layer_gap_is_direct": false, "layer_least_direct_gap_eV": 2.07, "layer_valence_top_at": "Γ", "layer_conduction_bottom_at": "a point near k = (0.3, 0.5)", "layer_band_gap_hse06_eV": 3.31, "layer_ionisation_energy_eV": 8.29, "layer_electron_affinity_eV": 6.32, "layer_magnetic_order": "antiferromagnetic", "layer_thickness_between_outermost_nuclei_Å": 1.97, "layer_strain_when_freed_percent": {"least": -0.3, "greatest": -0.2}, "layer_spacing_in_the_crystal_Å": 4.32, "shortest_contact_between_layers_Å": 2.88}, "ground_state": {"method": "r²SCAN+U+rVV10", "program": "dft", "energy_above_hull_meV_per_atom": 76, "magnetic_order": "antiferromagnetic"}, "notes_on_the_results": {"notes": ["By an estimate from runs of rigid layers, the crystal would gain 0.5 meV/Å² by sliding its layers to another stacking.", "Where the edges lie is less sure than the gap, since other valleys may come close.", "In HSE06, by the DFT code, at the same positions and without spin–orbit coupling, the layer's gap is 3.31 eV. The crystal's gap in HSE06 is 2.77 eV.", "The cell given is the layer's magnetic one, with 2 times the area of its chemical cell."]}, "run_times": {"this_property": ["r²SCAN+U+rVV10 single point, 7 runs (12 atoms, 168 k-points, spin-polarised): 12 to 15 s each on 16 vCPUs (AMD EPYC), summing to 95 s.", "r²SCAN+U+rVV10 single point, 2 runs (12 atoms, 24 k-points, spin-polarised, cell with vacuum): 19 to 25 s each on 4 vCPUs (AMD EPYC).", "r²SCAN+U+rVV10 relaxation in a fixed cell, 4 runs (12 atoms, 24 k-points, spin-polarised, cell with vacuum, 4 steps): 11 to 16 s each on 16 vCPUs (AMD EPYC), summing to 50 s.", "r²SCAN+U+rVV10 single point with band energies, 3 runs (12 atoms, 24 k-points, spin-polarised, cell with vacuum): from 12 s (bands at 15 k-points) to 21 s (bands at 60 k-points) on 16 vCPUs (AMD EPYC), summing to 48 s.", "HSE06 single point with band energies (12 atoms, 24 k-points, bands at 5 k-points, spin-polarised, cell with vacuum): 33 s on 32 vCPUs (AMD EPYC).", "HSE06 single point with band energies (12 atoms, 54 k-points, bands at 2 k-points, spin-polarised): 29 s on 16 vCPUs (AMD EPYC).", "Together these used 80 vCPU-minutes."]}}